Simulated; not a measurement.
{"formula": "Bi2ZnB2O7", "space_group": "Pba2", "property": "relaxed structure and ground state", "method": {"name": "BEEF-vdW", "program": "VASP 6.6.1", "in_general": "The crystal is relaxed with density functional theory in VASP, a plane-wave PAW code, using BEEF-vdW, a nonlocal van der Waals functional that was trained on molecules, solids and surfaces, with spin. DFT starts from a learned potential's guess (PET-MAD or PET-OMat) where that lies near the starting structure, and from the starting structure too where the guess goes far. A few collinear magnetic orders are tried wherever a moment survives, and the relaxation keeps the starting symmetry unless such an order lowers it. All this is at 0 K, for perfectly ordered crystals, without zero-point energy, spin–orbit coupling or a Hubbard U. VASP gives the energies, forces and stresses, and our own optimiser moves the atoms and the cell, with the stress corrected for the finite cutoff.", "caveats": ["Spin–orbit coupling, which is left out, may narrow this gap. In our tests on 266 insulators with bismuth, pooled over methods from PBE and r²SCAN to hybrids and G₀W₀, it took 0.45 eV off the gap in the median, and up to 1.7."]}, "values": {"volume_Å3_per_atom": 12.72, "density_g_per_cm3": 6.71, "formation_energy_eV_per_atom": -1.796, "band_gap_eV": 2.66, "least_direct_gap_eV": 2.79, "magnetic_order": "none"}, "structure": {"cell": {"a": 10.993, "b": 11.164, "c": 4.975}, "sites": [["Bi", "4c", 0.0164, 0.1884, 0], ["Bi", "4c", 0.18, 0.5326, -0.0009], ["Zn", "4c", 0.2422, 0.2598, 0.5105], ["B", "4c", 0.0136, 0.6266, 0.4553], ["B", "4c", 0.115, 0.9784, 0.497], ["O", "2a", 0, 0, 0.6198], ["O", "2b", 0, 0.5, 0.3629], ["O", "4c", 0.0192, 0.6398, 0.7486], ["O", "4c", 0.0877, 0.3002, 0.3308], ["O", "4c", 0.1282, 0.6728, 0.3141], ["O", "4c", 0.1346, 0.0191, 0.2428], ["O", "4c", 0.195, 0.9148, 0.649], ["O", "4c", 0.201, 0.1753, 0.8439]], "relaxed_in": "BEEF-vdW", "starting_structure": "a measured one from the Crystallography Open Database", "before_relaxation": {"space_group": "Pba2", "cell": {"a": 10.823, "b": 11.016, "c": 4.884}, "sites": [["Bi", "4c", 0.0155, 0.1881, 0], ["Bi", "4c", 0.1813, 0.5331, 0.002], ["Zn", "4c", 0.2403, 0.2593, 0.5101], ["B", "4c", 0.0143, 0.626, 0.4534], ["B", "4c", 0.1162, 0.9792, 0.4934], ["O", "2a", 0, 0, 0.6204], ["O", "2b", 0, 0.5, 0.3654], ["O", "4c", 0.0214, 0.6423, 0.7556], ["O", "4c", 0.0863, 0.3003, 0.3263], ["O", "4c", 0.1303, 0.672, 0.3135], ["O", "4c", 0.1362, 0.0229, 0.2442], ["O", "4c", 0.1957, 0.912, 0.6478], ["O", "4c", 0.1997, 0.1749, 0.8457]]}}, "measured": ["Measured at an unlisted temperature: a = 10.823 Å, b = 11.016 Å and c = 4.884 Å (Li et al., Crystal Growth & Design, 2009; COD 4509555). The relaxed volume is 4.8% larger. In the measured cell, the relaxed fractional coordinates put every atom within 0.05 Å of its measured place."], "notes_on_the_results": {"notes": ["Relaxed Bi₂ZnB₂O₇: space group Pba2, 48 atoms in the primitive cell, 12.72 Å³ per atom, 6.71 g/cm³", "Neighbours: Bi1 has 6 O at 2.18 to 2.83 Å [2 more O at 3.09 to 3.13 Å]. Bi2 has 6 O at 2.20 to 2.71 Å [2 more O at 3.17 to 3.24 Å]. Zn has 4 O at 1.96 to 1.99 Å [ZnO₄ tetrahedron, angles 102 to 121°]. B1 has 4 O at 1.47 to 1.53 Å. B2 has 3 O (2 at 1.36 and 1 at 1.43 Å). O1 and O2 have 2 B at 1.43 to 1.49 Å (129 to 144° apart) and 2 Bi at 2.71 to 2.83 Å. O3 and O6 have 1 B at 1.36 to 1.47 Å and 2 Bi at 2.32 to 2.59 Å. O4 has 1 B at 1.51 Å, 1 Zn at 1.97 Å (B–O–Zn 125°) and 1 Bi at 2.21 Å. O5 has 1 B at 1.53 Å, 1 Zn at 1.98 Å (B–O–Zn 122°) and 2 Bi at 2.29 and 2.71 Å. O7 has 1 B at 1.36 Å, 1 Zn at 1.99 Å (B–O–Zn 119°) and 1 Bi at 2.58 Å. O8 has 1 Zn at 1.96 Å and 2 Bi at 2.18 and 2.20 Å. The shortest Bi–B distance is 3.08 Å, Bi–Zn 3.57 Å and Bi–Bi 3.76 Å.", "Formation energy: −1.796 eV per atom, from rhombohedral Bi (space group R-3m), hcp Zn (space group P6_3/mmc), α-rhombohedral B (space group R-3m) and O₂ molecules.", "Magnetism: no moments survive from a start with parallel spins.", "Band gap (BEEF-vdW): 2.66 eV, indirect, from a point near k = (0.15, 0, 0) to the zone-boundary point k = (0, 0, 0.5). The least direct gap is 2.79 eV, at the zone-boundary point k = (0, 0, 0.5). Spin–orbit coupling, which is left out, may narrow this gap. In our tests on 266 insulators with bismuth, pooled over methods from PBE and r²SCAN to hybrids and G₀W₀, it took 0.45 eV off the gap in the median, and up to 1.7. Here k is in the reciprocal axes of the conventional cell."]}, "run_times": {"this_calculation": ["The learned potential PET-MAD, first guess at the structure, which DFT may not use (48 atoms): 22 s on 4 vCPUs (AMD EPYC).", "VASP, BEEF-vdW single point, 2 runs (48 atoms): 4.0 min (8 k-points, spin-polarised, light settings) and 7.6 min (32 k-points) on 32 vCPUs (Intel Xeon).", "The learned potential PET-OMat, finite-difference Hessian to precondition DFT's relaxation (48 atoms): 18 s on 4 vCPUs (AMD EPYC).", "VASP, BEEF-vdW relaxation (48 atoms, 8 k-points, 3 steps): 11 min on 32 vCPUs (Intel Xeon).", "VASP, BEEF-vdW single point with band energies (48 atoms, 16 k-points, bands at 90 k-points): 47 min on 32 vCPUs (AMD EPYC).", "Together these used 37 vCPU-hours."]}}